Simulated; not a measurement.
{"formula": "CsOsCl6", "space_group": "R-3m", "property": "Mössbauer parameters", "of": {"nucleus": "189Os"}, "method": {"name": "r²SCAN+rVV10", "program": "dft", "known_error": "These runs use the DFT code's usual PAW data, as the ground state did."}, "notes": ["The parameters are for atoms at rest. Velocities are for the γ ray of 36.2 keV. The coupling is eQVzz, for the ground level's tabulated quadrupole moment Q of +860 mb (Stone, IAEA, INDC(NDS)-0833, 2021).", "The hyperfine field rests on the calculated magnetic order, leaves out its orbital and dipolar parts, which can be as large, and isn't given as a value. It has hardly been tested at this nucleus, and may be several times off.", "The isomer shift is against a source of ¹⁸⁹Ir, from the density at the nucleus by a straight line that is fitted to the measured shifts of 5 sites. So few sites, none of them in an alloy, make the known error itself unsure, and three of them are complex ions, which we calculated in salts of our own choice. We haven't compared this nucleus's calculated couplings with measured ones.", "Spin–orbit coupling is left out, which can move the gradients at and beside Os. In our tests it moved some heavy elements' by next to nothing, and Bi's in Bi₂Se₃ by over half.", "The gradients are those of the magnetic state, whose order, uneven filling of the orbitals or slight distortion can give a site a gradient or an asymmetry that the structure's symmetry forbids.", "The gradient at Os depends on how its open d shell is filled, which spin–orbit coupling, left out here, can change. In our tests on four salts of Fe with nearly degenerate d orbitals, the splittings were mostly 1.6 to 3 times too large.", "The remaining notes are on the crystal's structure and ground state.", "Without a U, the gap in r²SCAN+rVV10 of a compound with moments on an open d shell can be several times too narrow.", "With spin–orbit coupling a gap in r²SCAN+rVV10 is usually too narrow, so it needn't be nearer the real one than the gap without.", "The magnetic orders were compared without spin–orbit coupling, which is strong on Os, and can change which is lowest.", "r²SCAN+rVV10 can choose the wrong magnetic order, or give one to a crystal that really has none."], "values": {"sites": {"Os": {"isomer_shift_mm_per_s": 0.15, "quadrupole_coupling_mm_per_s": 0.83, "Vzz_1e21_V_per_m2": 1.16, "asymmetry": 0, "Vzz_axis": "along c", "contact_hyperfine_field_T": null}}}, "structure": {"cell": {"a": 9.516, "c": 8.663}, "sites": [["Cs", "3a", 0, 0, 0], ["Os", "3b", 0, 0, 0.5], ["Cl", "18h", 0.1141, 0.8859, 0.6542]], "relaxed_in": "r²SCAN+rVV10", "starting_structure": "a calculated one, made by putting other elements into a structure from the Materials Project or the Crystallography Open Database and relaxing it with the learned potential PET-OMat"}, "ground_state": {"method": "r²SCAN+rVV10", "program": "dft", "energy_above_hull_meV_per_atom": 24, "magnetic_order": "antiferromagnetic"}, "notes_on_the_results": {"notes": ["At Os the calculation gives a contact hyperfine field of size 72.2 T.", "By Löwdin's projections in the DFT code, Os's d orbitals hold 6.14 electrons, and dxy + dx²−y² − (dxz + dyz)/2 − dz² is +0.01, with z along the axis of Vzz. These counts move charge from anions to cations, so they compare only between sites with like neighbours, and to about 0.03 electron. A positive imbalance makes Vzz more positive, but uneven p orbitals, which aren't counted, often outweigh it.", "The remaining notes are on the crystal's structure and ground state.", "The crystal lies 24 meV per atom above another structure of this formula, one from OQMD in space group C2/c."]}, "run_times": {"this_property": ["r²SCAN+rVV10 single point with electric field gradients (16 atoms, 80 k-points, spin-polarised): 59 s on 4 vCPUs (Intel Xeon).", "r²SCAN+rVV10 single point (16 atoms, 80 k-points, spin-polarised): 16 s on 16 vCPUs (AMD EPYC).", "Together these used 8.2 vCPU-minutes."]}}